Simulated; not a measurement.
{"formula": "TiNiGe", "space_group": "Pnma", "property": "Raman spectrum", "method": {"name": "harmonic modes at Γ, from force constants by perturbation theory in r²SCAN", "program": "The DFT code, with our own scripts for the modes and their symmetries", "known_error": "In our tests on 8 metals, half of 23 measured Raman lines were met within 2.1%, but three were 13 to 15% off."}, "notes": ["Only a few kinds of bond are examined in naming a mode's motion, so it may also stretch others.", "The lines' areas aren't calculated.", "The k-points can move a metal's low modes far: in our tests a denser mesh raised one by half in one metal, and made a large imaginary one real in another.", "The remaining notes are on the crystal's structure and ground state.", "A real form can lie above another if it is made at high pressure or temperature. DFT can also misrank two forms, as r²SCAN puts rutile above anatase, and hcp Co above bcc."], "caution": "Some of these results are doubtful; see the notes after them.", "values": {"lines_allowed_by_symmetry": 18, "strongest_line_cm-1": null, "strongest_line_percent_of_area": null, "strongest_line_efficiency_1e-9_per_cm_per_sr": null, "total_efficiency_1e-9_per_cm_per_sr": null, "lines": [{"frequency_cm-1": 111, "symmetry": "B1g", "kinetic_energy_and_motion": "Ge 49%, Ti 26%, Ni 25%"}, {"frequency_cm-1": 114, "symmetry": "Ag", "kinetic_energy_and_motion": "Ge 58%, Ti 25%, Ni 17%"}, {"frequency_cm-1": 140, "symmetry": "Ag", "kinetic_energy_and_motion": "Ge 50%, Ni 34%, Ti 16%"}, {"frequency_cm-1": 153, "symmetry": "B3g", "kinetic_energy_and_motion": "Ni 56%, Ge 44%"}, {"frequency_cm-1": 162, "symmetry": "B2g", "kinetic_energy_and_motion": "Ge 55%, Ni 26%, Ti 19%"}, {"frequency_cm-1": 193, "symmetry": "B2g", "kinetic_energy_and_motion": "Ge 46%, Ni 37%, Ti 17%"}, {"frequency_cm-1": 211, "symmetry": "B1g", "kinetic_energy_and_motion": "Ni 57%, Ti 43%"}, {"frequency_cm-1": 212, "symmetry": "Ag", "kinetic_energy_and_motion": "Ni 82%; stretches Ni–Ge"}, {"frequency_cm-1": 217, "symmetry": "B2g", "kinetic_energy_and_motion": "Ni 92%; stretches Ni–Ge"}, {"frequency_cm-1": 226, "symmetry": "Ag", "kinetic_energy_and_motion": "Ti 68%, Ni 31%"}, {"frequency_cm-1": 228, "symmetry": "B3g", "kinetic_energy_and_motion": "Ti 94%"}, {"frequency_cm-1": 245, "symmetry": "B2g", "kinetic_energy_and_motion": "Ge 54%, Ni 37%; stretches Ni–Ge"}, {"frequency_cm-1": 257, "symmetry": "B2g", "kinetic_energy_and_motion": "Ti 88%"}, {"frequency_cm-1": 284, "symmetry": "B3g", "kinetic_energy_and_motion": "Ge 53%, Ni 41%; stretches Ni–Ge"}, {"frequency_cm-1": 288, "symmetry": "Ag", "kinetic_energy_and_motion": "Ge 48%, Ni 33%, Ti 19%; stretches Ni–Ge"}, {"frequency_cm-1": 297, "symmetry": "B2g", "kinetic_energy_and_motion": "Ti 59%, Ge 36%"}, {"frequency_cm-1": 302, "symmetry": "Ag", "kinetic_energy_and_motion": "Ti 59%, Ge 38%"}, {"frequency_cm-1": 313, "symmetry": "B1g", "kinetic_energy_and_motion": "Ge 50%, Ti 32%, Ni 18%; stretches Ni–Ge"}], "optical_modes_by_where_symmetry_allows_them": {"Raman": "6Ag + 3B1g + 6B2g + 3B3g", "infrared": "5B1u + 2B2u + 5B3u", "neither Raman nor infrared": "3Au"}}, "structure": {"cell": {"a": 6.231, "b": 3.723, "c": 7.092}, "sites": [["Ti", "4c", 0.0246, 0.25, 0.1874], ["Ni", "4c", 0.1374, 0.25, 0.56], ["Ge", "4c", 0.2575, 0.25, 0.8796]], "relaxed_in": "r²SCAN", "starting_structure": "a calculated one from the Materials Project"}, "ground_state": {"method": "r²SCAN", "program": "dft", "energy_above_hull_meV_per_atom": 48, "magnetic_order": "none"}, "notes_on_the_results": {"notes": ["In r²SCAN the crystal has no gap, so any laser would be in resonance.", "A separate calculation of its harmonic spectrum, by frozen waves, found no imaginary mode at its own wavevectors.", "The remaining notes are on the crystal's structure and ground state.", "The crystal lies 48 meV per atom above another structure of this formula, one built by analogy with a form of TiPtGe, in space group F-43m."]}, "run_times": {"this_property": ["r²SCAN DFPT Γ-point phonons with their ground state (12 atoms, 540 k-points): 26 min on 16 vCPUs (AMD EPYC)."]}}